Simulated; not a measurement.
{"formula": "Ca2Pd3Sn2", "space_group": "R3m", "property": "Mössbauer parameters", "of": {"nucleus": "119Sn"}, "method": {"name": "r²SCAN", "program": "dft", "known_error": "In our tests its isomer shifts missed 27 measured ones by 0.12 mm/s on average, and its splittings were typically a quarter off, and too large for tin(II)."}, "notes": ["The parameters are for atoms at rest. Velocities are for the γ ray of 23.87 keV. The splitting has the sign of eQVzz, for the excited level's tabulated quadrupole moment Q of −132 mb (Stone, IAEA, INDC(NDS)-0833, 2021). A site's number counts its element's sites in the structure's order.", "The isomer shift is against CaSnO₃ or SnO₂, from the density at the nucleus by a straight line that is fitted to the measured shifts of 27 sites. How well it ranks similar crystals hasn't been tested.", "Spin–orbit coupling is left out, which can move the gradients at and beside Sn. In our tests it moved some heavy elements' by next to nothing, and Bi's in Bi₂Se₃ by over half."], "structure": {"cell": {"a": 4.732, "c": 23.132}, "sites": [["Ca", "3a", 0, 0, 0], ["Ca", "3a", 0, 0, 0.489], ["Pd", "3a", 0, 0, 0.1244], ["Pd", "3a", 0, 0, 0.6143], ["Pd", "3a", 0, 0, 0.8717], ["Sn", "3a", 0, 0, 0.2446], ["Sn", "3a", 0, 0, 0.7471]], "relaxed_in": "r²SCAN", "starting_structure": "a calculated one from the Open Quantum Materials Database"}, "values": {"sites": {"Sn1": {"isomer_shift_mm_per_s": 1.72, "quadrupole_splitting_mm_per_s": -0.35, "Vzz_1e21_V_per_m2": 4.21, "asymmetry": 0, "Vzz_axis": "along c (towards a neighbouring Pd)"}, "Sn2": {"isomer_shift_mm_per_s": 1.98, "quadrupole_splitting_mm_per_s": 0.15, "Vzz_1e21_V_per_m2": -1.83, "asymmetry": 0, "Vzz_axis": "along c (towards a neighbouring Pd)"}}, "mean_isomer_shift_mm_per_s": 1.85}, "ground_state": {"method": "r²SCAN", "program": "dft", "energy_above_hull_meV_per_atom": 81, "magnetic_order": "none"}, "notes_on_the_results": {"notes": ["At Sn2, a coarser mesh of k-points changes the quadrupole splitting by 0.02 mm/s.", "By Löwdin's projections, Sn1's valence shell holds 1.40 s and 2.94 p electrons, of which the p orbital along the axis of Vzz holds 0.94 electrons, and the two across it 1.00 each on average; Sn2's valence shell holds 1.46 s and 2.99 p electrons, of which the p orbital along the axis of Vzz holds 1.02 electrons, and the two across it 0.98 each on average. These counts move charge from anions to cations, so they compare only between sites with like neighbours, and to about 0.03 electron. In our tests an imbalance of under 0.2 electron followed the gradient poorly. In a few test crystals an s electron was worth about +3.6 mm/s of shift, and a p electron −0.4."]}, "run_times": {"this_property": ["r²SCAN single point with electric field gradients (7 atoms, 2,916 k-points): 18 s on 16 vCPUs (AMD EPYC).", "r²SCAN single point with electric field gradients (7 atoms, 1,372 k-points): 33 s on 4 vCPUs (AMD EPYC).", "r²SCAN single point (7 atoms, 784 k-points): 33 s on 4 vCPUs (AMD EPYC).", "Together these used 9.2 vCPU-minutes."]}}